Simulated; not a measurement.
{"formula": "TiPd4Au3", "space_group": "I4/mmm", "property": "relaxed structure and formation energy", "method": {"name": "r²SCAN", "program": "dft", "known_error": "On alloys and other crystals with few anions or none in our tests, it missed measured formation enthalpies by 0.05 eV per atom and volumes by 1.5% on average. Its competing phases and elements may have used any of our builds. Put on one zero, their energies agreed within 0.13 meV per atom in nine of ten, but about one magnetic run in fifty ended in another state."}, "notes": ["A learned potential took the relaxation's first steps, and DFT finished it. No distortion of lower symmetry was looked for, except any that an order of spins or orbitals brings, so the crystal may be unstable against one.", "The values with spin–orbit coupling rest on a further run, with no atom moved. All the others leave it out.", "The hull is built from a list of measured and predicted phases of these elements, in the same method. Most of those were relaxed by a learned potential and then loosely by DFT, which in a few left the potential's cell as it was.", "In our tests the cohesive energies of 22 transition metals missed by 0.4 eV per atom on average, and a compound carries its elements' errors in proportion.", "The states at the Fermi level are averaged over about 0.1 eV.", "A label such as Au1 counts that element's sites, in the structure's order.", "The formation energy is relative to ω-Ti (lower in r²SCAN than its usual form), fcc Pd (ferromagnetic in r²SCAN, unlike the real metal; the moments lower that metal by about 10 meV per Pd atom) and fcc Au.", "Our list of phases has no other structure of this formula, so none was compared."], "structure": {"cell": {"a": 4.036, "c": 15.557}, "sites": [["Ti", "2a", 0, 0, 0], ["Pd", "8g", 0, 0.5, 0.1186], ["Au", "2b", 0, 0, 0.5], ["Au", "4e", 0, 0, 0.2533]], "relaxed_in": "r²SCAN", "before_relaxation": {"source": "a calculated one from the Alexandria database", "space_group": "I4/mmm", "cell": {"a": 4.065, "c": 15.773}, "sites": [["Ti", "2a", 0, 0, 0], ["Pd", "8g", 0, 0.5, 0.1186], ["Au", "2b", 0, 0, 0.5], ["Au", "4e", 0, 0, 0.2529]]}}, "values": {"formation_energy_eV_per_atom": -0.372, "energy_above_hull_meV_per_atom": 15, "cohesive_energy_eV_per_atom": 4.29, "band_gap_eV": 0.0, "states_at_fermi_level_per_eV_per_atom": 0.52, "unenhanced_sommerfeld_coefficient_mJ_per_K2_per_mol_of_atoms": 1.23, "density_g_per_cm3": 13.95, "volume_Å3_per_atom": 15.84, "magnetic_order": "none", "formation_energy_with_spin_orbit_eV_per_atom": -0.38, "band_gap_with_spin_orbit_eV": 0.0, "states_at_fermi_level_with_spin_orbit_per_eV_per_atom": 0.53, "dimensions_of_bonding": 3, "is_polar": false, "nearest_neighbours_Å": {"Pd–Au": 2.73, "Ti–Pd": 2.73}, "neighbours": {"Ti": "8 Pd at 2.73 Å and 4 Au at 2.85 Å [cuboctahedron]", "Pd": "2 Ti at 2.73 Å, 6 Au (2 at 2.73, 2 at 2.84 and 2 at 2.91 Å) and 4 Pd at 2.85 Å [cuboctahedron]", "Au1": "8 Pd at 2.73 Å and 4 Ti at 2.85 Å [cuboctahedron]", "Au2": "8 Pd (4 at 2.84 and 4 at 2.91 Å) and 4 Au at 2.86 Å [cuboctahedron]"}, "lowest_mixture_of_other_formulas": [{"formula": "TiPd4Au4", "space_group": "I4/mmm", "share_of_atoms": 0.75, "formation_energy_eV_per_atom": -0.354, "structure_is_by_analogy": true}, {"formula": "TiPd5Au2", "space_group": "I4/mmm", "share_of_atoms": 0.167, "formation_energy_eV_per_atom": -0.4, "structure_is_by_analogy": true}, {"formula": "TiPd3", "space_group": "P6_3/mmc", "share_of_atoms": 0.083, "formation_energy_eV_per_atom": -0.658, "structure_is_from": "the Materials Project"}], "energy_above_that_mixture_meV_per_atom": 15}, "notes_on_the_results": {"notes": ["No lower state came from starting with parallel or opposed spins."]}, "run_times": {"relaxation_and_ground_state": ["The learned potential PET-MAD, first guess at the structure, which DFT may not use (8 atoms): 15 s on 4 vCPUs (AMD EPYC).", "r²SCAN single point, 8 runs: from 6 s (8 atoms, 243 k-points, light settings) to 29 s (16 atoms, 144 k-points, spin-polarised, light settings) on 4 vCPUs (AMD EPYC), summing to 98 s.", "r²SCAN single point, 2 runs (16 atoms, 144 k-points, spin-polarised, light settings): 15 to 16 s each on 16 vCPUs (AMD EPYC).", "r²SCAN relaxation (8 atoms, 400 k-points, 5 steps): 17 s on 4 vCPUs (AMD EPYC).", "r²SCAN single point with band energies (8 atoms, 400 k-points, bands at 172 k-points): 28 s on 4 vCPUs (AMD EPYC).", "r²SCAN single point with density of states (8 atoms, 147 k-points, 1,176-point k-mesh for the density of states): 17 s on 4 vCPUs (AMD EPYC).", "r²SCAN+SOC single point with density of states (8 atoms, 147 k-points, 1,176-point k-mesh for the density of states): 17 s on 16 vCPUs (AMD EPYC).", "Together these used 24 vCPU-minutes."]}}